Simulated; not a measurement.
{"formula": "TiTaMn2", "space_group": "P4/mmm", "property": "orbital make-up of the electronic states", "method": {"name": "r²SCAN, with Löwdin's projections of the states", "program": "our DFT code", "known_error": "In our tests on 61 crystals, our DFT code and VASP agreed within 0.05 eV on a centre and 1 point on a share nine times in ten, but another choice of orbitals often changes a share by 10 to 60% of itself, and typically moves a centre by 0.1 eV, or by 0.3 for an early metal's d and 0.7 for a metal's p."}, "notes": ["Our DFT code projects the states on free atoms' orbitals, made orthogonal by Löwdin's method, and our own script averages over energy, so counts and shares are approximate.", "A shell's centre is the mean energy of the middle 80% of its filled states, over all its element's atoms, and its marks are the means around their 10% and 90% points. Its count includes its share of the bonds, so a formally empty shell has one too.", "Energies are from the Fermi level, and states are counted down to −12 eV, or −17 for Ti 3d and Ta 5d. A shell may have gaps between its marks, so its centre is a mean and needn't be a level. Weight in a distant band can pull a mark far out, and the centre too.", "Densities of states are of both spins, and are converged to about 5%, except beside narrow peaks and in dips. Those at the Fermi level are averaged over about 0.1 eV, so beside a steep edge they take in its tail.", "The rest of the states lies in shells that aren't named, such as most elements' outer s, or in no orbital, as between the atoms. Most metals' empty p shells aren't projected on, so their neighbours' counts and shares take in part of that weight.", "These states are calculated without spin–orbit coupling, which would split Ta 5d.", "The remaining notes are on the crystal's structure and ground state.", "r²SCAN can give a metal moments that are too large, or that the real one lacks, and can choose the wrong order."], "structure": {"cell": {"a": 4.258, "c": 3.013}, "sites": [["Ti", "1a", 0, 0, 0], ["Ta", "1c", 0.5, 0.5, 0], ["Mn", "2e", 0, 0.5, 0.5]], "relaxed_in": "r²SCAN", "starting_structure": "a calculated one from the Open Quantum Materials Database"}, "values": {"filled_shells": {"Ti 3d": {"electrons_per_atom": 2.9, "centre_eV": -1.74, "lower_mark_eV": -3.6, "upper_mark_eV": -0.4}, "Ta 5d": {"electrons_per_atom": 4.1, "centre_eV": -2.46, "lower_mark_eV": -4.0, "upper_mark_eV": -0.9}, "Mn 3d": {"electrons_per_atom": 6.0, "centre_eV": -1.54, "lower_mark_eV": -3.2, "upper_mark_eV": -0.5}}, "states_at_the_fermi_level_per_eV_per_atom": 0.54, "mean_states_per_eV_per_atom_in_ranges_from_the_fermi_level": {"−1.5 to 0 eV": 1.57, "−0.3 to 0 eV": 0.84, "0 to 0.3 eV": 0.4, "0 to 1.5 eV": 0.52}, "shares_at_the_fermi_level_percent": {"Mn 3d": 61, "Ti 3d": 14, "Ta 5d": 8, "the rest": 17}, "states_at_the_fermi_level_per_eV_per_atom_of_its_element": {"Ti 3d": 0.3, "Ta 5d": 0.17, "Mn 3d": 0.65}}, "ground_state": {"method": "r²SCAN", "program": "our DFT code", "energy_above_hull_meV_per_atom": 9, "magnetic_order": "ferrimagnetic"}, "notes_on_the_results": {"notes": ["Within 1.5 eV of the Fermi level the density of states, per eV and atom and averaged over about 0.1 eV, is highest (2.24) at −1.05 eV. It stays above half of that from −2.28 to −0.33 eV, which reaches beyond those 1.5 eV. Within 1.5 eV of the Fermi level it is lowest (0.20) at +0.80 eV."]}, "run_times": {"this_property": ["Our DFT code, r²SCAN single point with density of states (4 atoms, 768 k-points, 5,632-point k-mesh for the density of states, spin-polarised): 58 s on 4 vCPUs (AMD EPYC)."]}}